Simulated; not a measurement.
{"formula": "Rb2S5", "space_group": "P2_12_12_1", "property": "effective masses", "method": {"name": "r²SCAN+rVV10 without spin–orbit coupling or phonons, as the bare bands' conductivity masses, averaged over each edge's carriers at 300 K", "program": "The DFT code and BoltzTraP2 26.3.1", "known_error": "We have no test on bands as narrow as its holes', whose masses depend strongly on the functional, and whose real carriers often hop as small polarons, while in our tests the electrons' masses of 12 semiconductors were 8% off HSE06's."}, "notes": ["A carrier's mass is the harmonic mean over directions.", "The distance to the next band is the least at one k-point, among the states within 0.1 eV of the edge.", "Spin–orbit coupling splits a degenerate valence top, and can make the holes' density-of-states mass lighter.", "Coordinates of k are in the reciprocal axes of the conventional cell.", "The remaining notes are on the crystal's structure and ground state.", "The gap in r²SCAN+rVV10 is typically 20 to 30% too narrow, by our tests."], "caution": "The crystal's structure or ground state is in some doubt; see the notes after the results.", "structure": {"cell": {"a": 6.551, "b": 6.833, "c": 17.374}, "sites": [["Rb", "4a", 0.0783, 0.2532, 0.1607], ["Rb", "4a", 0.1108, 0.4192, 0.5152], ["S", "4a", 0.05, 0.7567, 0.1574], ["S", "4a", 0.0585, 0.6121, 0.8042], ["S", "4a", 0.0711, 0.3705, 0.8771], ["S", "4a", 0.088, 0.9212, 0.5233], ["S", "4a", 0.25, 0.8285, 0.8486]], "relaxed_in": "r²SCAN+rVV10", "starting_structure": "a measured one from the Crystallography Open Database"}, "values": {"electron_mass_mₑ": 1.9, "electron_masses_by_direction_mₑ": {"along c": 1.1, "along a": 2.5, "along b": 3.3}, "electron_density_of_states_mass_mₑ": 2.7, "effective_density_of_conduction_states_at_300_K_per_cm3": 1.1e+20, "conduction_bottom_at": "near k = (0, 0.19, 0)", "distance_to_the_next_conduction_band_eV": 0.0, "hole_mass_mₑ": 6.2, "hole_masses_by_direction_mₑ": {"along a": 3.9, "along b": 4.9, "along c": 34}, "hole_density_of_states_mass_mₑ": 7.1, "effective_density_of_valence_states_at_300_K_per_cm3": 4.7e+20, "valence_top_at": "zone-boundary point k = (0, 0.5, 0)", "distance_to_the_next_valence_band_eV": 0.0}, "ground_state": {"method": "r²SCAN+rVV10", "program": "dft", "energy_above_hull_meV_per_atom": 0, "magnetic_order": "none"}, "notes_on_the_results": {"notes": ["Two bands meet at the valence top.", "The remaining notes are on the crystal's structure and ground state.", "Learned potentials relaxed some other structures of this formula and put them higher, and DFT didn't calculate them, so one may still be lower."]}, "run_times": {"this_property": ["r²SCAN+rVV10 single point with band energies, 6 runs (28 atoms, 12 k-points): from 14 s (bands at 22 k-points) to 1.9 min (bands at 320 k-points) on 16 vCPUs (AMD EPYC), summing to 7.9 min.", "r²SCAN+rVV10 single point with band energies (28 atoms, 12 k-points, bands at 1 k-point): 26 s on 4 vCPUs (AMD EPYC).", "BoltzTraP2, band interpolation and Boltzmann transport (28 atoms, 12 bands, 451 irreducible k-points): 12 s on 4 vCPUs (AMD EPYC).", "Together these used 2.1 vCPU-hours."]}}